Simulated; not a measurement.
{"formula": "MoPdPt14", "space_group": "P4/mmm", "property": "orbital make-up of the electronic states", "method": {"name": "r²SCAN, with Löwdin's projections of the states", "program": "our DFT code", "known_error": "In our tests on 61 crystals, our DFT code and VASP agreed within 0.05 eV on a centre and 1 point on a share nine times in ten, but another choice of orbitals often changes a share by 10 to 60% of itself, and typically moves a centre by 0.1 eV, or by 0.3 for an early metal's d and 0.7 for a metal's p."}, "notes": ["Our DFT code projects the states on free atoms' orbitals, made orthogonal by Löwdin's method, and our own script averages over energy, so counts and shares are approximate.", "A shell's centre is the mean energy of the middle 80% of its filled states, over all its element's atoms, and its marks are the means around their 10% and 90% points. Its count includes its share of the bonds, so a formally empty shell has one too.", "Energies are from the Fermi level, and states are counted down to −12 eV, or −17 for Mo 4d. A shell may have gaps between its marks, so its centre is a mean and needn't be a level. Weight in a distant band can pull a mark far out, and the centre too.", "Densities of states are of both spins, and are converged to about 5%, except beside narrow peaks and in dips. Those at the Fermi level are averaged over about 0.1 eV, so beside a steep edge they take in its tail.", "The rest of the states lies in shells that aren't named, such as most elements' outer s, or in no orbital, as between the atoms. Most metals' empty p shells aren't projected on, so their neighbours' counts and shares take in part of that weight.", "These states are calculated without spin–orbit coupling, which would split Pt 5d."], "values": {"filled_shells": {"Mo 4d": {"electrons_per_atom": 5.0, "centre_eV": -3.55, "lower_mark_eV": -6.5, "upper_mark_eV": -0.6}, "Pd 4d": {"electrons_per_atom": 9.2, "centre_eV": -2.89, "lower_mark_eV": -5.7, "upper_mark_eV": -0.6}, "Pt 5d": {"electrons_per_atom": 8.9, "centre_eV": -3.48, "lower_mark_eV": -6.2, "upper_mark_eV": -0.7}}, "states_at_the_fermi_level_per_eV_per_atom": 1.34, "mean_states_per_eV_per_atom_in_ranges_from_the_fermi_level": {"−1.5 to 0 eV": 1.22, "−0.3 to 0 eV": 1.51, "0 to 0.3 eV": 1.02, "0 to 1.5 eV": 0.67}, "shares_at_the_fermi_level_percent": {"Pt 5d": 83, "Pd 4d": 6, "Mo 4d": 6, "the rest": 5}, "states_at_the_fermi_level_per_eV_per_atom_of_its_element": {"Mo 4d": 1.21, "Pd 4d": 1.33, "Pt 5d": 1.27}}, "structure": {"cell": {"a": 5.566, "c": 7.867}, "sites": [["Mo", "1a", 0, 0, 0], ["Pd", "1c", 0.5, 0.5, 0], ["Pt", "1b", 0, 0, 0.5], ["Pt", "1d", 0.5, 0.5, 0.5], ["Pt", "2e", 0, 0.5, 0.5], ["Pt", "2f", 0, 0.5, 0], ["Pt", "8r", 0.2471, 0.2471, 0.2446]], "relaxed_in": "r²SCAN", "starting_structure": "a calculated one from the Alexandria database"}, "ground_state": {"method": "r²SCAN", "program": "our DFT code", "energy_above_hull_meV_per_atom": 21, "magnetic_order": "none"}, "notes_on_the_results": {"notes": ["Within 1.5 eV of the Fermi level the density of states, per eV and atom and averaged over about 0.1 eV, is highest (1.53) at −0.15 eV. Within 1.5 eV of the Fermi level it is lowest (0.37) at the upper end of that range."]}, "run_times": {"this_property": ["Our DFT code, r²SCAN single point with density of states (16 atoms, 245 k-points, 1,296-point k-mesh for the density of states): 49 s on 16 vCPUs (Intel Xeon)."]}}